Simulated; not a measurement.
{"formula": "Nb2(PO4)3", "space_group": "C2/c", "property": "vacancy", "of": {"defect": "P vacancy", "site": ["P", "8f", 0.1404, 0.1114, 0.7449], "charge": 0}, "method": {"name": "r²SCAN supercell, relaxed in a fixed cell", "program": "dft", "known_error": "In 25 pure metals the vacancy's energy was 0.3 eV from the measured one on average and up to 1.1 eV off; no alloy or metallic compound was checked, and of magnetic compounds only two oxides, whose O vacancies were 0.3 and 0.9 eV too high."}, "notes": ["It is in a ferromagnetic supercell of 102 atoms that repeats every 9.0 Å.", "In the compound the chemical potential of P is at most its element's, and wherever it is lower, the vacancy costs less by as much.", "An element's sites are numbered in the order in which the structure lists them.", "The remaining notes are on the crystal's structure and ground state.", "Without a U, r²SCAN can turn an insulating oxide or halide with moments into a metal.", "r²SCAN can give a metal moments that are too large, or that the real one lacks, and can choose the wrong order."], "caution": "Some of these results are doubtful; see the notes after them.", "structure": {"cell": {"a": 15.166, "b": 8.751, "c": 8.925, "beta": 123.86}, "sites": [["Nb", "8f", 0.1073, 0.2491, 0.0757], ["P", "4e", 0, 0.4673, 0.25], ["P", "8f", 0.1404, 0.1114, 0.7449], ["O", "8f", 0.0465, 0.1822, 0.5738], ["O", "8f", 0.0653, 0.4318, 0.9176], ["O", "8f", 0.0768, 0.3682, 0.2331], ["O", "8f", 0.133, 0.138, 0.9064], ["O", "8f", 0.1421, 0.0625, 0.2191], ["O", "8f", 0.2429, 0.1789, 0.7789]], "relaxed_in": "r²SCAN", "starting_structure": "a measured one from the Crystallography Open Database"}, "values": {"formation_energy_with_its_atom_put_in_its_element_eV": 1.8, "the_same_with_no_atom_moved_eV": 11.11, "element_as": "black P (space group Cmce; measured enthalpies usually start from red P or else from white P, which lies higher)", "change_of_net_moment_muB": null}, "ground_state": {"method": "r²SCAN", "program": "dft", "energy_above_hull_meV_per_atom": 0, "magnetic_order": "ferromagnetic", "kind_of_order_is_decided_in_this_method": false}, "notes_on_the_results": {"notes": ["Of the sites that DFT relaxed, the cheapest is P2.", "Relaxing moves the nearest atoms: 4 O by 0.17 to 0.28 Å outwards.", "It changes the crystal's net moment by −5.10 μB. The supercell loses most of its net moment, so a lone defect's effect on the moment may be very different.", "A learned potential (PET-OMat) gave DFT its first guesses. It also pushed the atoms around this vacancy to look for other minima, and the lowest that it reached in that way led DFT to the same energy as another starting structure. From the undistorted crystal, DFT reached the same energy. Also relaxed: P1, at the same energy (its largest move is O's 0.48 Å).", "The remaining notes are on the crystal's structure and ground state.", "The crystal's relaxation began in space group R-3c with 34 atoms in the primitive cell, and didn't keep that symmetry.", "The magnetic order is undecided, since the lowest states are too close to rank with confidence.", "The ground state's Fermi level lies about 0.2 eV above a gap of about 3.4 eV, with 2 electrons between them for every 34 atoms."]}, "run_times": {"this_property": ["The learned potential PET-OMat, relaxations of a supercell with a vacancy (101 atoms, 2 defect positions): 11 min on 16 vCPUs (AMD EPYC).", "r²SCAN relaxation in a fixed cell, 10 runs (12 k-points, spin-polarised): from 2.4 min (101 atoms, 7 steps) to 6.6 min (102 atoms, 9 steps) on 16 vCPUs (AMD EPYC), summing to 40 min.", "r²SCAN single point, 6 runs (spin-polarised): from 16 s (34 atoms, 36 k-points) to 12 min (101 atoms, 112 k-points) on 16 vCPUs (AMD EPYC), summing to 30 min.", "Together these used 22 vCPU-hours.", "Its runs, timed or not, include those on the perfect crystal, but not any shared ones behind its element's energy."]}}